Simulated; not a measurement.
{"material": "amorphous Sn₀.₈Ga₀.₂O₁.₉ on GaN", "family": "amorphous insulators on GaN and silicon carbide", "design": {"channel": "GaN", "host": "Sn", "guest": "Ga", "share": 0.2, "nitrogen": 0}, "what": "one cell of amorphous Sn₀.₈Ga₀.₂O₁.₉", "formula": "Ga8Sn32O76", "method": "Quenched from the melt with the learned potential PET-MAD, which also gave the vibrations, and relaxed with its cell in r²SCAN (our DFT code). The gap with vibrations is from one snapshot, so its difference from the gap at rest is noisy. A gap is at Γ. It passes over one filled level for every 20 anions, and up to as many empty ones that are spread over fewer than ten atoms. The optical permittivity is from r²SCAN in VASP.", "check_against_measurements": {"summary": "Barriers for holes were compared with 18 photoemission values from three groups, mostly of simple oxides on GaN. A change of insulator within one group's values was 0.63 eV off, against 1.03 eV for predicting no change, but among the metal oxides alone it was hardly better than predicting no change. Barriers for electrons failed the same check (1.6 eV off, no better than no change), and oxynitrides, the interface's own dipole and the other properties are unchecked.", "properties": {"barrier for holes": {"bar": "missed, with an error in a change of 0.63 eV, where 0.5 was allowed and predicting no change gives 1.03", "least_change_taken_as_resolved": "0.65 eV"}}, "failed": {"barrier for electrons": "an error in a change of 1.63 eV, against a bar of 0.50 and 1.60 for predicting no change"}}, "caveats": ["The hybrid's gaps of these glasses can miss those of real films by about 2 eV either way. Silica's is 9.9 eV against a measured 8.9 (Afanas'ev and Stesmans, 2000), and MgO's barriers on GaN are 2.3 eV for holes and 0.1 for electrons, against a measured 1.2 and 2.8 (Supardan and colleagues, 2019)."], "caution": "Some of these results are doubtful; see the notes after them.", "quench_ps": 14.1, "partly_crystallised": false, "density_g_cm3": 5.766, "optical_permittivity_zz": 3.824, "gap_ev": {"r2scan": 1.586, "hse06": 2.616, "dielectric_dependent_pbe0": 3.458, "dielectric_dependent_pbe0_with_vibrations": 3.311}, "cations": {"Ga": {"anions_around": 4.125, "median_bond_angstrom": 1.871}, "Sn": {"anions_around": 5.812, "median_bond_angstrom": 2.07}}, "largest_force_left_ev_angstrom": 0.049, "structure_from_learned_potential": {"lattice_angstrom": [[11.791, 0.0, 0.0], [0.0, 11.791, 0.0], [0.0, 0.0, 11.791]], "sites_fractional": [["Ga", 0.6607, 0.7897, 0.6714], ["O", 0.2603, 0.3726, 0.5795], ["O", 0.063, 0.2079, 0.2318], ["O", 0.7639, 0.8463, 0.2906], ["O", 0.5419, 0.5918, 0.8606], ["O", 0.6461, 0.6296, 0.6444], ["Sn", 0.1175, 0.27, 0.5517], ["Ga", 0.5559, 0.5331, 0.176], ["O", 0.3911, 0.5869, 0.1671], ["Sn", 0.6275, 0.8162, 0.2021], ["O", 0.5409, 0.0659, 0.7396], ["O", 0.0538, 0.6106, 0.7776], ["Sn", 0.3742, 0.6323, 0.8866], ["Sn", 0.153, 0.8384, 0.3153], ["O", 0.4211, 0.4286, 0.7425], ["O", 0.987, 0.9965, 0.6267], ["O", 0.2999, 0.037, 0.7568], ["Sn", 0.1161, 0.2408, 0.8574], ["O", 0.1692, 0.6008, 0.5427], ["O", 0.2771, 0.6218, 0.7352], ["Sn", 0.1402, 0.7511, 0.8404], ["Ga", 0.8915, 0.9205, 0.7278], ["O", 0.1529, 0.1985, 0.6991], ["O", 0.8818, 0.1689, 0.0578], ["Ga", 0.2775, 0.4906, 0.116], ["Sn", 0.3942, 0.4055, 0.4875], ["O", 0.9173, 0.3797, 0.2008], ["O", 0.2013, 0.3899, 0.8167], ["O", 0.0358, 0.3963, 0.6351], ["O", 0.7507, 0.6244, 0.3885], ["O", 0.9717, 0.5862, 0.3698], ["O", 0.1678, 0.8841, 0.9516], ["O", 0.135, 0.5223, 0.1788], ["O", 0.1661, 0.8333, 0.6829], ["Sn", 0.3616, 0.3444, 0.8753], ["Sn", 0.379, 0.6428, 0.3245], ["O", 0.566, 0.1896, 0.1655], ["O", 0.973, 0.1976, 0.4962], ["O", 0.9192, 0.9381, 0.0904], ["Sn", 0.1527, 0.0223, 0.685], ["Sn", 0.6032, 0.6274, 0.4755], ["O", 0.5213, 0.2836, 0.91], ["Sn", 0.625, 0.3043, 0.0579], ["O", 0.4928, 0.7779, 0.3129], ["O", 0.4051, 0.8543, 0.6278], ["O", 0.0685, 0.0734, 0.8418], ["Sn", 0.8113, 0.4921, 0.2863], ["Ga", 0.5646, 0.0062, 0.0377], ["O", 0.8135, 0.506, 0.7691], ["O", 0.3327, 0.13, 0.195], ["Ga", 0.3883, 0.9924, 0.248], ["Sn", 0.1571, 0.4969, 0.6875], ["Sn", 0.6203, 0.7351, 0.9446], ["Sn", 0.5754, 0.4927, 0.7197], ["O", 0.4432, 0.2807, 0.3928], ["Sn", 0.3193, 0.8457, 0.0171], ["O", 0.4909, 0.3959, 0.1183], ["O", 0.7966, 0.844, 0.6424], ["Sn", 0.4315, 0.2698, 0.2288], ["Sn", 0.9471, 0.276, 0.3443], ["Sn", 0.1309, 0.5322, 0.3802], ["O", 0.0316, 0.7658, 0.2153], ["Sn", 0.4543, 0.8677, 0.4661], ["O", 0.3034, 0.4899, 0.3717], ["O", 0.9435, 0.5052, 0.0008], ["O", 0.4335, 0.0122, 0.3925], ["O", 0.9958, 0.8458, 0.4224], ["O", 0.5276, 0.959, 0.1819], ["O", 0.3378, 0.8029, 0.8393], ["O", 0.6489, 0.1196, 0.9731], ["O", 0.2833, 0.3411, 0.1723], ["O", 0.8201, 0.3707, 0.4006], ["O", 0.6279, 0.6643, 0.1181], ["O", 0.2914, 0.8777, 0.1888], ["O", 0.111, 0.0638, 0.0695], ["O", 0.004, 0.7112, 0.9725], ["Sn", 0.015, 0.6245, 0.1149], ["O", 0.7594, 0.3479, 0.966], ["O", 0.6494, 0.3422, 0.7226], ["Sn", 0.0053, 0.0261, 0.4547], ["Sn", 0.9251, 0.3376, 0.0366], ["O", 0.2679, 0.8452, 0.4487], ["O", 0.1605, 0.0837, 0.5178], ["O", 0.5757, 0.8286, 0.7981], ["O", 0.0999, 0.9975, 0.303], ["O", 0.5308, 0.5516, 0.3363], ["O", 0.8544, 0.9832, 0.8706], ["O", 0.5335, 0.4766, 0.5478], ["O", 0.2737, 0.2165, 0.946], ["O", 0.6589, 0.8746, 0.0381], ["O", 0.4112, 0.6753, 0.4934], ["O", 0.455, 0.7364, 0.0067], ["O", 0.3415, 0.4832, 0.9705], ["O", 0.6868, 0.4388, 0.1788], ["Sn", 0.2709, 0.7386, 0.5903], ["Sn", 0.8083, 0.3427, 0.7869], ["O", 0.0931, 0.366, 0.4007], ["O", 0.8595, 0.6288, 0.1893], ["O", 0.7693, 0.709, 0.8767], ["O", 0.9974, 0.8448, 0.8163], ["Sn", 0.1942, 0.2044, 0.1147], ["O", 0.2332, 0.6783, 0.9782], ["Sn", 0.0125, 0.9543, 0.9522], ["Sn", 0.8905, 0.7407, 0.329], ["Sn", 0.9036, 0.611, 0.8685], ["Ga", 0.8014, 0.1093, 0.935], ["O", 0.4296, 0.9738, 0.9625], ["O", 0.2122, 0.6777, 0.319], ["O", 0.9536, 0.3026, 0.8601], ["O", 0.7622, 0.1797, 0.7961], ["Ga", 0.6006, 0.1865, 0.8064], ["O", 0.0924, 0.3061, 0.0199], ["O", 0.8941, 0.0962, 0.3275], ["Sn", 0.9802, 0.0613, 0.1838], ["Sn", 0.4331, 0.9415, 0.7802], ["O", 0.6056, 0.7994, 0.5154]]}, "structure_after_r2scan": {"lattice_angstrom": [[11.551, -0.256, 0.177], [-0.256, 11.894, 0.008], [0.177, 0.008, 11.689]], "sites_fractional": [["Ga", 0.6576, 0.7962, 0.6643], ["O", 0.2337, 0.3849, 0.5848], ["O", 0.0611, 0.2028, 0.2452], ["O", 0.7637, 0.8356, 0.2848], ["O", 0.533, 0.5878, 0.8455], ["O", 0.6632, 0.6389, 0.6397], ["Sn", 0.1084, 0.2623, 0.5513], ["Ga", 0.5625, 0.5325, 0.1713], ["O", 0.3959, 0.5799, 0.1668], ["Sn", 0.6293, 0.8189, 0.1906], ["O", 0.5498, 0.0712, 0.744], ["O", 0.0429, 0.6092, 0.7788], ["Sn", 0.3624, 0.6335, 0.8809], ["Sn", 0.1565, 0.838, 0.317], ["O", 0.4364, 0.4033, 0.7113], ["O", 0.9904, 0.9933, 0.6293], ["O", 0.3071, 0.0411, 0.7427], ["Sn", 0.1209, 0.2377, 0.8644], ["O", 0.1525, 0.5988, 0.5484], ["O", 0.2824, 0.611, 0.7265], ["Sn", 0.125, 0.7567, 0.8444], ["Ga", 0.8829, 0.9328, 0.7395], ["O", 0.1517, 0.2012, 0.6995], ["O", 0.8882, 0.1642, 0.0665], ["Ga", 0.2832, 0.4805, 0.1154], ["Sn", 0.3923, 0.4108, 0.5196], ["O", 0.9188, 0.3721, 0.2087], ["O", 0.1986, 0.3931, 0.8166], ["O", 0.002, 0.3829, 0.6505], ["O", 0.7635, 0.6214, 0.3942], ["O", 0.9745, 0.5783, 0.3645], ["O", 0.1588, 0.8813, 0.9617], ["O", 0.1408, 0.5189, 0.18], ["O", 0.1603, 0.8287, 0.6846], ["Sn", 0.3691, 0.3478, 0.8632], ["Sn", 0.3829, 0.639, 0.3242], ["O", 0.5723, 0.2035, 0.1973], ["O", 0.9562, 0.1903, 0.5068], ["O", 0.9167, 0.9294, 0.1024], ["Sn", 0.1546, 0.0258, 0.6829], ["Sn", 0.6101, 0.6356, 0.4724], ["O", 0.5329, 0.2983, 0.8967], ["Sn", 0.6223, 0.2961, 0.0629], ["O", 0.488, 0.7844, 0.3026], ["O", 0.4074, 0.8555, 0.626], ["O", 0.0791, 0.0701, 0.8457], ["Sn", 0.8171, 0.4872, 0.2914], ["Ga", 0.5717, 0.9997, 0.0205], ["O", 0.7992, 0.492, 0.7832], ["O", 0.3362, 0.1351, 0.2004], ["Ga", 0.3982, 1.0, 0.2426], ["Sn", 0.1416, 0.4954, 0.6925], ["Sn", 0.614, 0.7309, 0.9352], ["Sn", 0.603, 0.4911, 0.7142], ["O", 0.4257, 0.2856, 0.4179], ["Sn", 0.3137, 0.8448, 0.0165], ["O", 0.4899, 0.3925, 0.1178], ["O", 0.7838, 0.8809, 0.6408], ["Sn", 0.431, 0.2776, 0.2511], ["Sn", 0.9348, 0.2684, 0.352], ["Sn", 0.1326, 0.5276, 0.3826], ["O", 0.0438, 0.7628, 0.2099], ["Sn", 0.4548, 0.8684, 0.4601], ["O", 0.3085, 0.49, 0.3892], ["O", 0.9534, 0.4989, 0.9994], ["O", 0.4414, 0.0133, 0.3892], ["O", 0.9911, 0.838, 0.4227], ["O", 0.537, 0.9638, 0.1713], ["O", 0.3262, 0.8022, 0.8378], ["O", 0.6476, 0.1302, 0.9807], ["O", 0.2812, 0.3411, 0.1891], ["O", 0.8111, 0.3655, 0.4089], ["O", 0.6285, 0.6665, 0.1048], ["O", 0.2927, 0.8838, 0.1876], ["O", 0.112, 0.0663, 0.0733], ["O", 0.9895, 0.7112, 0.9736], ["Sn", 0.0312, 0.6223, 0.1088], ["O", 0.7663, 0.3282, 0.9768], ["O", 0.67, 0.3399, 0.6912], ["Sn", 0.9993, 0.0204, 0.4562], ["Sn", 0.9279, 0.3345, 0.0427], ["O", 0.2642, 0.8491, 0.4538], ["O", 0.1578, 0.0936, 0.5121], ["O", 0.5695, 0.8277, 0.7945], ["O", 0.0976, 0.9936, 0.3055], ["O", 0.5404, 0.5665, 0.3305], ["O", 0.852, 0.0025, 0.8799], ["O", 0.5456, 0.4874, 0.543], ["O", 0.2811, 0.2211, 0.943], ["O", 0.6612, 0.8722, 0.0226], ["O", 0.4087, 0.6806, 0.4934], ["O", 0.4454, 0.7329, 0.0016], ["O", 0.3442, 0.4818, 0.9641], ["O", 0.6903, 0.4424, 0.183], ["Sn", 0.2665, 0.7357, 0.5916], ["Sn", 0.8486, 0.3386, 0.7398], ["O", 0.0816, 0.3636, 0.4113], ["O", 0.8682, 0.6212, 0.1841], ["O", 0.7646, 0.7042, 0.8636], ["O", 0.9856, 0.8524, 0.8221], ["Sn", 0.1958, 0.2051, 0.1243], ["O", 0.2153, 0.6714, 0.9779], ["Sn", 0.0058, 0.9593, 0.9591], ["Sn", 0.8928, 0.7345, 0.3197], ["Sn", 0.8912, 0.6023, 0.8784], ["Ga", 0.8047, 0.1379, 0.9316], ["O", 0.4286, 0.9707, 0.9562], ["O", 0.216, 0.6775, 0.325], ["O", 0.9553, 0.2901, 0.8657], ["O", 0.7724, 0.1874, 0.7817], ["Ga", 0.6101, 0.2056, 0.7835], ["O", 0.0993, 0.306, 0.0277], ["O", 0.8838, 0.0857, 0.3367], ["Sn", 0.9749, 0.0582, 0.1901], ["Sn", 0.4345, 0.944, 0.7749], ["O", 0.6084, 0.8037, 0.507]]}, "notes_on_the_results": {"known_limit": "Against 12 measured cases on GaN and SiC, ten of this method's conduction edges were within about 0.8 eV, as often high as low. MgO's was about 3 eV too low, and that of an oxide of Al and Ti 1.5 eV too high. So a change in the barrier for electrons between insulators was no better than predicting none. "}, "run_times": ["r²SCAN and HSE06 on the channel's crystal in our DFT code (4 atoms): 11 s on 16 vCPUs (Intel Xeon).", "melt, quench and vibrations of the glass with PET-MAD, 6 runs (116 atoms): 1,945 to 2,359 s each on 4 vCPUs (AMD EPYC, Intel Xeon).", "r²SCAN relaxation of the glass in our DFT code, 6 runs (116 atoms): 123 to 520 s each on 16 vCPUs (AMD EPYC, Intel Xeon).", "levels of the glass in our DFT code, once with HSE06 and twice with dielectric-dependent PBE0, 6 runs (116 atoms): 634 to 884 s each on 16 vCPUs (Intel Xeon).", "melt and quench of the insulator on the channel with PET-MAD, 10 runs (293 atoms): 682 to 1,850 s each on 16 vCPUs (AMD EPYC, Intel Xeon).", "r²SCAN relaxation of the stack in our DFT code, 10 runs (383 atoms): 362 to 618 s each on 16 vCPUs (AMD EPYC, Intel Xeon)."]}